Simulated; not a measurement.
{"step": "CH3CH(CH3)CH3* → CH3CH(CH2)CH3* + H*", "abbreviations": {"CH3CH(CH2)CH3": "isobutyl, C4H9"}, "face": "RhAl(110)", "about": "Part of a network of reactions for the thermal atomic layer deposition of RhAl on itself. The slab was cut from the crystal at rev-vdW-DF2's lattice (a = 2.990 Å), and is 6.4 Å thick, with its lowest 50% of atoms held and Al and Rh outermost. In rev-vdW-DF2 it had the lowest surface energy of 8 endings of 5 low-index faces that aren't polar, each in its smallest cell, at chemical potentials midway between those of the film's equilibria with its two neighbouring solids. In rev-vdW-DF2's tests of this slab with Cl, CO and an adatom, a finer k-mesh than the energies' moved an energy of adsorption by up to 0.04 eV (2.3%), a wider cell (where the site was the same) by 0.009 eV (0.5%), and more held layers by 0.06 eV (3.7%), where the percentages are of those energies' mean size.", "method": "Plane-wave PAW DFT in our DFT code. rev-vdW-DF2 made the structures and vibrations, from starts that learned potentials proposed, and r²SCAN+rVV10, optB88-vdW and RPBE are single points on those structures. optB88-vdW is close kin to rev-vdW-DF2, so their agreement shows little, and RPBE has no dispersion, so it binds large fragments too weakly. A star marks what is adsorbed. Each fragment is alone in its cell on a clean face, where a film that grows is crowded and rough. Energies are electronic, with no zero-point energy unless they say so. The slab is Al32Rh32, with its lowest 32 atoms held, in a cell of 1.01 nm² by 25 Å, with a dipole correction. Its k-mesh is 2×2 shifted for structures and 3×3 for energies, which are extrapolated from a Gaussian smearing of 0.2 eV. Each energy had a search for lower electronic states. rev-vdW-DF2's also tested for a magnet, and the other methods have spin only where it found one. Wavenumbers are with the slab held still, so by the reduced mass the stretch of a bond to one of its atoms is too low, by up to about half where that atom is much the lighter. Reactants and products are each at their lowest found, and apart, from runs that aren't among those timed here. Free molecules and solids were relaxed in rev-vdW-DF2 too, in cells and meshes of their own, and each method has one cutoff for them and the slab. Atoms count as bonded within 1.22 times the sum of their covalent radii plus 0.1 Å, and hollows of different stacking aren't told apart.", "search": "The learned potential PET-MAD began 18 scans and 40 guesses with the bonds half made, and refined the lowest, which it also tried at 24 other places. Another learned potential climbed from 32 copies of the lowest tops. DFT tried 3 of the lowest paths, and a lower one may exist. Moves between sites and conformers are taken to be faster than the step. One calculator jumped between all these structures, which is the likely cause of any warning on its trajectory's energy.", "known_errors": ["Against 15 barriers of small molecules on Ru, Rh, Ir and NiAl, derived from measurements (three are those of functionals that match molecular beams, one of them RPBE), the mean absolute error was 0.41 eV (46% of the mean size) in rev-vdW-DF2, 0.50 (55%) in r²SCAN+rVV10, 0.35 (39%) in optB88-vdW and 0.16 (18%) in RPBE. On average rev-vdW-DF2 put the 7 from the gas 0.56 eV (77%) too low, the 5 splittings on the surface 0.29 eV (31%) too low and the 3 recombinations 0.28 eV (22%) too high. In rev-vdW-DF2, 29 differences between them of over 0.2 eV (0.87 on average) were 58% off, and 86% had the right sign. So rev-vdW-DF2 missed our pass mark (0.2 eV and 25%, with differences under 50% off and 85% right in sign). RPBE met it. Trends between faces are barely tested. No measured case had a halogen, a precursor or a large ligand, or was on Mo or a silicide.", "A random 162 steps were searched again on PET-MAD alone, about three times as hard and from another seed. In rev-vdW-DF2 its top was over 0.1 eV lower (about 14% of a typical barrier) in 24, and that much higher in 11. Only 10 of the lower ones were converged saddles that lead to the products, and those were at most 0.5 eV lower.", "As a test of the program alone, VASP made r²SCAN+rVV10 single points on the same structures for 1099 steps of smaller fragments without spin. Its barriers differed from our DFT code's by a mean 0.004 eV (0.6% of their mean size), and by at most 0.03."], "outcome": "The top is a saddle that was converged on DFT's forces, with a negative curvature along its mode. DFT relaxations from its two sides gave the structures before and after it. Those could stop at 0.05 eV/Å, so either may be a shelf and no true minimum.", "top_above_the_reactants_eV": {"rev-vdW-DF2": 0.92, "r²SCAN+rVV10": 0.92, "optB88-vdW": 1.04, "RPBE": 1.06, "range": "0.14 eV, 14% of their mean size (0.12 eV without RPBE)"}, "top_above_the_free_molecule_eV": {"rev-vdW-DF2": 0.43, "r²SCAN+rVV10": 0.34, "optB88-vdW": 0.47, "RPBE": 1.28, "range": "0.94 eV, 149% of their mean size (0.13 eV without RPBE)", "signs": "agree"}, "reaction_energy_eV": {"rev-vdW-DF2": 0.39, "r²SCAN+rVV10": 0.35, "optB88-vdW": 0.5, "RPBE": 0.62, "range": "0.27 eV, 58% of their mean size (0.15 eV without RPBE)", "signs": "agree"}, "rates": {"about": "By transition-state theory, at kT/h over the highest in free energy of the top and the two sides, with no tunnelling, diffusion or count of equivalent paths. Where two fragments meet, a constant is per site, and is to be multiplied by both coverages. The adsorbate's atoms vibrate harmonically on a rigid slab, with imaginary modes and those under 50 cm⁻¹ raised to that, which understates the entropy of what is loosely bound.", "°C": [200, 300, 400], "forward": {"rev-vdW-DF2_zero_point_change_to_the_top_eV": -0.13, "rev-vdW-DF2_prefactor_over_the_top_at_300_°C_per_s": "2.2e+12", "log10_rate_constant_per_s": {"rev-vdW-DF2": [3.9, 5.4, 6.5], "r²SCAN+rVV10": [3.9, 5.5, 6.5], "optB88-vdW": [2.7, 4.4, 5.6], "RPBE": [2.5, 4.2, 5.5], "range": [1.4, 1.3, 1.0], "range_without_RPBE": [1.2, 1.1, 0.9]}}, "backward": {"rev-vdW-DF2_zero_point_change_to_the_top_eV": 0.02, "rev-vdW-DF2_prefactor_over_the_top_at_300_°C_per_s": "1.5e+13", "log10_rate_constant_per_s": {"rev-vdW-DF2": [7.3, 8.4, 9.1], "r²SCAN+rVV10": [6.9, 8.0, 8.8], "optB88-vdW": [7.2, 8.3, 9.0], "RPBE": [8.4, 9.2, 9.9], "range": [1.5, 1.2, 1.1], "range_without_RPBE": [0.4, 0.4, 0.3]}}, "from_the_gas": {"about": "Of an ideal gas that is trapped at every collision, and then either leaves or takes this step, on 15 sites a nm².", "collisions_per_site_and_s_at_10_Pa": [11000.0, 9600.0, 8900.0], "log10_chance_per_collision": {"rev-vdW-DF2": [-6.7, -6.0, -5.4], "r²SCAN+rVV10": [-5.8, -5.2, -4.8], "optB88-vdW": [-7.2, -6.4, -5.8], "RPBE": [-15.7, -13.4, -11.8], "range": [9.9, 8.2, 7.0], "range_without_RPBE": [1.4, 1.2, 1.0]}}}, "in_rev-vdW-DF2": {"apart": {"CH3CH(CH3)CH3*": "no bond to the slab", "CH3CH(CH2)CH3*": "C to 1 Rh", "H*": "H to 1 Al and 2 Rh"}, "along_the_path": {"before": {"eV_against_the_top_on_the_structures_mesh": -0.83, "parting_C11–H12_Å": 1.12, "bonded": "no bond to the slab"}, "top": {"eV_against_the_top_on_the_structures_mesh": 0.0, "parting_C11–H12_Å": 1.67, "bonded": "C to 1 Rh; H to 1 Rh"}, "after": {"eV_against_the_top_on_the_structures_mesh": -0.31, "parting_C11–H12_Å": 2.51, "bonded": "C to 1 Rh; H to 1 Al and 2 Rh"}}, "at_the_top": {"bonds_to_the_slab_Å": {"C11–Rh(s)": [2.32], "H12–Rh(s)": [1.67]}, "own_bonds_Å": {"C1–C5": 1.54, "C5–C7": 1.53, "C5–C11": 1.53}, "bader_charge_e": -0.14, "bader_charges_e": {"C1": 0.03, "C5": 0.08, "C7": 0.01, "C11": -0.15}, "work_function_eV": {"clean": 5.05, "with_it": 4.52}, "d_band_centre_of_the_bonded_atoms_when_clean_eV": -1.61, "largest_move_of_a_slab_atom_Å": 0.18, "wavenumbers_cm-1": "892i 38 47 77 109 137 214 236 282 351 391 422 529 720 812 895 924 939 995 1044 1120 1142 1174 1282 1300 1346 1364 1405 1418 1435 1445 1447 1666 2840 2853 2931 2954 2960 2997 3003 3006 3021", "structure_Å": "C1 0.00 0.00 4.44; H2 0.89 0.62 4.25; H3 0.30 -0.86 5.06; H4 -0.71 0.60 5.04; C5 -0.64 -0.47 3.13; H6 0.13 -1.04 2.58; C7 -1.82 -1.40 3.41; H8 -2.29 -1.75 2.47; H9 -1.51 -2.29 3.97; H10 -2.60 -0.87 3.99; C11 -1.04 0.76 2.31; H12 -1.80 -0.12 1.11; H13 -1.99 1.19 2.66; H14 -0.27 1.54 2.36; Rh(s) -0.95 0.78 -0.01"}}, "notes": ["In RPBE the reactant lies above the free molecule at this structure, so that method's rates here mean little.", "No barrier was sought between the gas and its adsorbed state."], "run_times": ["a search for a fragment's poses with the learned potential PET-MAD (78 atoms): 365 s on 16 vCPUs (Intel Xeon).", "a search for a step's saddles with the learned potential PET-MAD (78 atoms): 759 s on 16 vCPUs (AMD EPYC).", "rev-vdW-DF2 search for a saddle and its ends in our DFT code, with the learned potential PET-MAD choosing the steps (78 atoms): 1,569 s on 16 vCPUs (Intel Xeon).", "rev-vdW-DF2 relaxation of a slab in our DFT code (64 atoms): 21 s on 16 vCPUs (AMD EPYC).", "rev-vdW-DF2 single point on a slab in our DFT code, with a search for lower electronic states, 3 runs (64 to 78 atoms): 12 to 760 s each on 16 vCPUs (AMD EPYC, Intel Xeon).", "r²SCAN+rVV10 single point on a slab in our DFT code, with a search for lower electronic states, 2 runs (64 to 78 atoms): 72 to 117 s each on 16 vCPUs (AMD EPYC).", "optB88-vdW single point on a slab in our DFT code, with a search for lower electronic states, 2 runs (64 to 78 atoms): 21 to 76 s each on 16 vCPUs (AMD EPYC, Intel Xeon).", "RPBE single point on a slab in our DFT code, with a search for lower electronic states, 2 runs (64 to 78 atoms): 18 to 57 s each on 16 vCPUs (AMD EPYC, Intel Xeon).", "searches for saddles and their ends with a learned potential, and not DFT (78 atoms): 19 s on one shared H100.", "rev-vdW-DF2 force constants of an adsorbate by finite differences in our DFT code, 3 runs (78 atoms): 315 to 377 s each on 16 vCPUs (AMD EPYC)."]}